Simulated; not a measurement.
{"formula": "Fr3Sn2Br7", "space_group": "I4/mmm", "property": "refractive index and optical absorption", "method": {"name": "r²SCAN+rVV10 by independent particles, moved to HSE06's gap, without excitons, local fields, phonons or spin–orbit coupling", "program": "dft", "known_error": "In our tests on 54 crystals with direct gaps over 1.2 eV, it missed the refractive index measured below the gap by 3% on average, while Abbe numbers were about a quarter too high, and absorption near the edge was often only half the measured."}, "notes": ["The onsets share the error of HSE06's gap. In our tests on 31 oxides and halides of Zn, Cd, Ga, In, Ge, Sn or Sb, HSE06's gap was nearly always narrower than the measured one, by 0.55 eV on average.", "If this is a halide perovskite, its gap with the coupling is far too narrow: in our tests by 0.5 eV with germanium, and in static cubic cells by 1.1 to 2.1 with tin and 1.5 with lead.", "Coordinates of k are in the reciprocal axes of the conventional cell.", "The remaining notes are on the crystal's structure and ground state.", "Nearly all the compounds of Fr from which the hull is built are copies of like elements' compounds, so a missing competing phase is likelier than usual.", "With spin–orbit coupling a gap in r²SCAN+rVV10 is usually too narrow, so it needn't be nearer the real one than the gap without."], "caution": "Some of these results are doubtful; see the notes after them.", "structure": {"cell": {"a": 5.773, "c": 29.65}, "sites": [["Fr", "2a", 0, 0, 0], ["Fr", "4e", 0, 0, 0.1803], ["Sn", "4e", 0, 0, 0.4007], ["Br", "2b", 0, 0, 0.5], ["Br", "4e", 0, 0, 0.3027], ["Br", "8g", 0, 0.5, 0.0953]], "relaxed_in": "r²SCAN+rVV10", "starting_structure": "a guess, made by putting other elements into another crystal's structure, with its cell estimated from like compounds, by learned potentials and a fit to DFT's volumes"}, "values": {"refractive_index_at_long_wavelengths": 2.25, "electronic_permittivity": 5.05, "refractive_index_at_589_nm": 2.5, "refractive_index_at_589_nm_by_polarisation": {"across c": 2.59, "along c": 2.35}, "birefringence_at_long_wavelengths": 0.255, "birefringence_at_589_nm": 0.245, "abbe_number": null, "onset_of_direct_absorption_at_1_per_μm_eV": 1.32, "onset_above_band_gap_eV": 0.0, "onset_of_direct_absorption_at_10_per_μm_eV": 2.07, "direct_absorption_at_589_nm_per_μm": 11, "efficiency_of_an_ideal_solar_cell_0.5_μm_thick_by_direct_absorption_percent": 33.2}, "ground_state": {"method": "r²SCAN+rVV10", "program": "dft", "energy_above_hull_meV_per_atom": 5, "magnetic_order": "none"}, "notes_on_the_results": {"notes": ["Every transition is moved up by 0.28 eV, which makes the least direct gap 1.32 eV, as in HSE06. That is also its band gap.", "The transition across r²SCAN+rVV10's least direct gap, at the zone-boundary point k = (0.5, 0.5, 0), is allowed: its Kane energy 2|p|²/m is 3.61 eV, as a mean over polarisations (5.4 across c and 0.00 along c). Another strong transition lies only 0.05 eV higher, and isn't counted.", "Some polarisation reaches 1 per μm at 1.32 eV, and at 2.09 eV all of them do, a spread of 0.77 eV. By axis, it is first reached at 1.32 eV across c and 2.09 eV along c.", "Up to 8 eV, the mean ε₂, smoothed by 0.1 eV, has 5 peaks, of which the lowest in energy and the most prominent are 1.7 at 1.5 eV, 3.6 at 2.9 eV, 3.6 at 3.7 eV and 3.4 at 5.2 eV.", "Light of 589 nm lies above the direct gap, so the index there is the real part of a complex one, which we haven't tested and which can change fast with the wavelength. The mean index doesn't rise from 656 nm to 486, where it is 2.40 and 2.33, so it has no Abbe number.", "Sunlight (AM1.5G) offers 35.5 mA/cm² above the band gap of 1.32 eV, of which a film 500 nm thick on a mirror, with no reflection at its front, absorbs 35.3. With only the radiative loss of a perfect absorber with that gap, a film's efficiency would be 33.2%.", "Spin–orbit coupling, which is left out, narrows the least direct gap by 0.23 eV, and may move the onsets by as much.", "The remaining notes are on the crystal's structure and ground state.", "At its size, the gap in r²SCAN+rVV10 is typically 20 to 40% too narrow, by our tests, and can be under half the real one."]}, "run_times": {"this_property": ["HSE06 single point with band energies (12 atoms, 25 k-points, bands at 2 k-points): 10 s on 32 vCPUs (AMD EPYC).", "r²SCAN+rVV10 single point with independent-particle optics, 2 runs (12 atoms, 49 k-points): 56 s (1 k-point for the optics, 22 empty bands) and 12 min (82 empty bands, k·p interpolation between the k-points) on 4 vCPUs (Intel Xeon).", "Together these used 56 vCPU-minutes."]}}